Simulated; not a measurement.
{"formula": "Nb2Co3Ru3", "space_group": "Pmmm", "property": "altermagnetism and spin splitting", "method": {"name": "r²SCAN", "program": "dft", "known_error": "Its classing of a given order agreed with a second analysis for all 137 antiferromagnets in our tests, so it is as sure as the calculated order and structure."}, "notes": ["The remaining notes are on the crystal's structure and ground state.", "r²SCAN puts the magnetic metals Cr, Fe and Co too low in energy beside many of their compounds, so one that has been made can seem unstable, most of all where that element is among its competing phases.", "r²SCAN can give a metal moments that are too large, or that the real one lacks, and can choose the wrong order."], "values": {"is_altermagnet": false, "largest_spin_moment_within_a_sphere_μB": 1.51}, "structure": {"cell": {"a": 3.739, "b": 3.842, "c": 7.522}, "sites": [["Nb", "2q", 0, 0, 0.2497], ["Co", "1b", 0.5, 0, 0], ["Co", "2t", 0.5, 0.5, 0.2456], ["Ru", "1d", 0.5, 0, 0.5], ["Ru", "1e", 0, 0.5, 0], ["Ru", "1g", 0, 0.5, 0.5]], "relaxed_in": "r²SCAN", "starting_structure": "a calculated one from the Alexandria database"}, "ground_state": {"method": "r²SCAN", "program": "dft", "energy_above_hull_meV_per_atom": 89, "magnetic_order": "antiferromagnetic"}, "notes_on_the_results": {"notes": ["In the calculated order, spins are opposed in all of the Co1–Co2 pairs at 2.67 Å and in none of the Co2–Co2 pairs at 3.69 Å. An element's sites are numbered as they come in the structure. The real crystal's pattern can be another.", "It isn't an altermagnet, since a translation takes one spin's atoms to the other's, which makes the two spins' bands the same at every k-point. None of the orders that were searched is one."]}}